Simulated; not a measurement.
{"series": "Crystals in P6_3mc with 6 B and 2+6+6 X in the primitive cell: Hall coefficients", "what_changes": "the element X, and at times its site or the structure's type", "about": "These values are gathered from the members' own records, and the series may have further members that aren't given here. A pair of members is compared in the methods that have both. The methods disagree on it if two put it in opposite orders, each by more than any stated margin, and it's otherwise too close to tell if one is within that margin. Signs are counted likewise. A percentage is null where the mean size is within the margin. Agreement between methods doesn't show that they're right.", "quantities": [{"quantity": "the mean weak-field Hall coefficient at 295 K, for equal mean free paths, in 1e-10 m³/C", "methods_and_checks": ["Plane-wave PAW DFT, on perfect crystals at zero pressure, some of which may really be disordered, or stable only at another pressure or temperature. The main method is r²SCAN. Every method takes the main one's 0 K lattice. The transport is semiclassical, and the scattering isn't calculated: all states are assumed to have equal paths. The mean is a third of the Hall tensor's trace, and is negative for electrons. Our Hall coefficients missed their lab check, which was fixed beforehand for equal paths. In 15 nonmagnetic compounds at room temperature, two of them silicides and none an aluminide, the main method's differed from the measured ones by a median 59%, with one sign wrong, and 5 of 14 elements' signs were wrong too. For equal times the compounds' differed by 57%, with no sign wrong. With the phonons' own scattering they differed by 39%, with no sign wrong, in the 14 that gave a value. Most of the measurements are of films or were read off figures, and three doubtful ones were left out. Other studies of three of our worst misses, which we looked for only afterwards, differ from those used by up to tenfold and lie nearer to ours, so these figures may overstate our errors up to twofold."], "members": [{"member": "Ru7B3 (P6_3mc)", "note": "In HSE06 the program warned of a possible lower state, with a gap or unpaired spins, though true metals can get that warning too. None was searched for.", "r²SCAN": 2.45, "PBEsol": 2.18, "LAK": 2.27, "HSE06": 1.77, "r²SCAN with spin–orbit coupling": 2.33}, {"member": "Rh7B3 (P6_3mc)", "note": "In HSE06 the program warned of a possible lower state, with a gap or unpaired spins, though true metals can get that warning too. None was searched for. In r²SCAN its bands' parts of the mean Hall coefficient for equal paths nearly cancel, so unequal scattering could change even its sign. ", "r²SCAN": 0.724, "PBEsol": 0.721, "LAK": 0.931, "HSE06": 0.305, "r²SCAN with spin–orbit coupling": 1.05}, {"member": "Re7B3 (P6_3mc)", "note": "In HSE06 the program warned of a possible lower state, with a gap or unpaired spins, though true metals can get that warning too. None was searched for. For a field along at least one axis, the Hall coefficient's sign depends on the scattering. In r²SCAN its bands' parts of the mean Hall coefficient for equal paths nearly cancel, so unequal scattering could change even its sign.", "r²SCAN": -0.603, "PBEsol": -0.412, "LAK": -0.855, "HSE06": -0.873, "r²SCAN with spin–orbit coupling": -0.944}], "agreement": {"margin": 0.05, "all methods": {"on_each_member's_sign": {"agree": 3, "disagree": 0}, "on_each_pair's_order": {"agree": 3, "disagree": 0}}, "PBEsol against r²SCAN": {"on_each_member's_sign": {"agree": 3, "disagree": 0}, "on_each_pair's_order": {"agree": 3, "disagree": 0}, "mean_difference": -0.0273, "mean_absolute_difference_as_percent_of_the_mean_size": 12.3, "mean_absolute_difference_in_changes_between_members_as_percent_of_their_mean_size": 15.1}, "LAK against r²SCAN": {"on_each_member's_sign": {"agree": 3, "disagree": 0}, "on_each_pair's_order": {"agree": 3, "disagree": 0}, "mean_difference": -0.075, "mean_absolute_difference_as_percent_of_the_mean_size": 16.9, "mean_absolute_difference_in_changes_between_members_as_percent_of_their_mean_size": 15.0}, "HSE06 against r²SCAN": {"on_each_member's_sign": {"agree": 3, "disagree": 0}, "on_each_pair's_order": {"agree": 3, "disagree": 0}, "mean_difference": -0.456, "mean_absolute_difference_as_percent_of_the_mean_size": 36.2, "mean_absolute_difference_in_changes_between_members_as_percent_of_their_mean_size": 13.4}, "r²SCAN with spin–orbit coupling against r²SCAN": {"on_each_member's_sign": {"agree": 3, "disagree": 0}, "on_each_pair's_order": {"agree": 3, "disagree": 0}, "mean_difference": -0.045, "mean_absolute_difference_as_percent_of_the_mean_size": 20.8, "mean_absolute_difference_in_changes_between_members_as_percent_of_their_mean_size": 21.8}}}, {"quantity": "the mean weak-field Hall coefficient at 295 K, for equal relaxation times, in 1e-10 m³/C", "methods_and_checks": ["Plane-wave PAW DFT, on perfect crystals at zero pressure, some of which may really be disordered, or stable only at another pressure or temperature. The main method is r²SCAN. Every method takes the main one's 0 K lattice. The transport is semiclassical, and the scattering isn't calculated: all states are assumed to have equal times. The mean is a third of the Hall tensor's trace, and is negative for electrons. Our Hall coefficients missed their lab check, which was fixed beforehand for equal paths. In 15 nonmagnetic compounds at room temperature, two of them silicides and none an aluminide, the main method's differed from the measured ones by a median 59%, with one sign wrong, and 5 of 14 elements' signs were wrong too. For equal times the compounds' differed by 57%, with no sign wrong. With the phonons' own scattering they differed by 39%, with no sign wrong, in the 14 that gave a value. Most of the measurements are of films or were read off figures, and three doubtful ones were left out. Other studies of three of our worst misses, which we looked for only afterwards, differ from those used by up to tenfold and lie nearer to ours, so these figures may overstate our errors up to twofold."], "members": [{"member": "Ru7B3 (P6_3mc)", "note": "In HSE06 the program warned of a possible lower state, with a gap or unpaired spins, though true metals can get that warning too. None was searched for.", "r²SCAN": 5.73, "PBEsol": 5.52, "LAK": 5.95, "HSE06": 4.11, "r²SCAN with spin–orbit coupling": 6.04}, {"member": "Rh7B3 (P6_3mc)", "note": "In HSE06 the program warned of a possible lower state, with a gap or unpaired spins, though true metals can get that warning too. None was searched for. In r²SCAN its bands' parts of the mean Hall coefficient for equal paths nearly cancel, so unequal scattering could change even its sign. ", "r²SCAN": 0.363, "PBEsol": 0.38, "LAK": 2.63, "HSE06": 0.402, "r²SCAN with spin–orbit coupling": 0.833}, {"member": "Re7B3 (P6_3mc)", "note": "In HSE06 the program warned of a possible lower state, with a gap or unpaired spins, though true metals can get that warning too. None was searched for. For a field along at least one axis, the Hall coefficient's sign depends on the scattering. In r²SCAN its bands' parts of the mean Hall coefficient for equal paths nearly cancel, so unequal scattering could change even its sign.", "r²SCAN": -1.69, "PBEsol": -1.44, "LAK": -1.84, "HSE06": -2.16, "r²SCAN with spin–orbit coupling": -1.26}], "agreement": {"margin": 0.05, "all methods": {"on_each_member's_sign": {"agree": 3, "disagree": 0}, "on_each_pair's_order": {"agree": 3, "disagree": 0}}, "PBEsol against r²SCAN": {"on_each_member's_sign": {"agree": 3, "disagree": 0}, "on_each_pair's_order": {"agree": 3, "disagree": 0}, "mean_difference": 0.019, "mean_absolute_difference_as_percent_of_the_mean_size": 6.1, "mean_absolute_difference_in_changes_between_members_as_percent_of_their_mean_size": 6.2}, "LAK against r²SCAN": {"on_each_member's_sign": {"agree": 3, "disagree": 0}, "on_each_pair's_order": {"agree": 3, "disagree": 0}, "mean_difference": 0.779, "mean_absolute_difference_as_percent_of_the_mean_size": 33.9, "mean_absolute_difference_in_changes_between_members_as_percent_of_their_mean_size": 32.6}, "HSE06 against r²SCAN": {"on_each_member's_sign": {"agree": 3, "disagree": 0}, "on_each_pair's_order": {"agree": 3, "disagree": 0}, "mean_difference": -0.684, "mean_absolute_difference_as_percent_of_the_mean_size": 27.4, "mean_absolute_difference_in_changes_between_members_as_percent_of_their_mean_size": 22.4}, "r²SCAN with spin–orbit coupling against r²SCAN": {"on_each_member's_sign": {"agree": 3, "disagree": 0}, "on_each_pair's_order": {"agree": 3, "disagree": 0}, "mean_difference": 0.403, "mean_absolute_difference_as_percent_of_the_mean_size": 15.5, "mean_absolute_difference_in_changes_between_members_as_percent_of_their_mean_size": 2.2}}}, {"quantity": "the transverse magnetoresistance at 295 K, in 10 T and for a path of 10 nm, in %", "methods_and_checks": ["Plane-wave PAW DFT, on perfect crystals at zero pressure, some of which may really be disordered, or stable only at another pressure or temperature. The main method is r²SCAN. Every method takes the main one's 0 K lattice. The transport is semiclassical, and the scattering isn't calculated: all states are assumed to have equal paths. It's a mean over three axes at right angles, and has no lab check."], "members": [{"member": "Ru7B3 (P6_3mc)", "note": "In HSE06 the program warned of a possible lower state, with a gap or unpaired spins, though true metals can get that warning too. None was searched for.", "r²SCAN": 4.0, "PBEsol": 4.0, "LAK": 3.8, "HSE06": 3.4, "r²SCAN with spin–orbit coupling": 4.1}, {"member": "Rh7B3 (P6_3mc)", "note": "In HSE06 the program warned of a possible lower state, with a gap or unpaired spins, though true metals can get that warning too. None was searched for.", "r²SCAN": 3.8, "PBEsol": 3.6, "LAK": 3.7, "HSE06": 4.0, "r²SCAN with spin–orbit coupling": 4.3}, {"member": "Re7B3 (P6_3mc)", "note": "In HSE06 the program warned of a possible lower state, with a gap or unpaired spins, though true metals can get that warning too. None was searched for.", "r²SCAN": 2.0, "PBEsol": 1.9, "LAK": 1.9, "HSE06": 1.9, "r²SCAN with spin–orbit coupling": 2.3}], "agreement": {"margin": 0.01, "all methods": {"on_each_member's_sign": {"agree": 3, "disagree": 0}, "on_each_pair's_order": {"agree": 2, "disagree": 1}}, "PBEsol against r²SCAN": {"on_each_member's_sign": {"agree": 3, "disagree": 0}, "on_each_pair's_order": {"agree": 3, "disagree": 0}, "mean_difference": -0.1, "mean_absolute_difference_as_percent_of_the_mean_size": 3.1, "mean_absolute_difference_in_changes_between_members_as_percent_of_their_mean_size": 10.0}, "LAK against r²SCAN": {"on_each_member's_sign": {"agree": 3, "disagree": 0}, "on_each_pair's_order": {"agree": 3, "disagree": 0}, "mean_difference": -0.133, "mean_absolute_difference_as_percent_of_the_mean_size": 4.1, "mean_absolute_difference_in_changes_between_members_as_percent_of_their_mean_size": 5.0}, "HSE06 against r²SCAN": {"on_each_member's_sign": {"agree": 3, "disagree": 0}, "on_each_pair's_order": {"agree": 2, "disagree": 1}, "mean_difference": -0.167, "mean_absolute_difference_as_percent_of_the_mean_size": 9.2, "mean_absolute_difference_in_changes_between_members_as_percent_of_their_mean_size": 40.0}, "r²SCAN with spin–orbit coupling against r²SCAN": {"on_each_member's_sign": {"agree": 3, "disagree": 0}, "on_each_pair's_order": {"agree": 2, "disagree": 1}, "mean_difference": 0.3, "mean_absolute_difference_as_percent_of_the_mean_size": 9.2, "mean_absolute_difference_in_changes_between_members_as_percent_of_their_mean_size": 20.0}}}]}